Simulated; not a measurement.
{"property": "adsorption energy", "adsorbate": "H2S", "adsorbate_name": "hydrogen sulfide", "adsorbate_formula": "H2S", "surface": "bare Cu(111)", "series": ["Adsorption of the hydrides of Si, P, S and Cl on bare Cu(111), changing the element", "Adsorption of the hydrides of group 16 on bare Cu(111), changing the element", "Adsorption of H2S and the thiols, RSH, on bare Cu(111), changing the group R", "Adsorption of H2S on the close-packed faces of bare metals, changing the metal", "Adsorption of H2S on bare Cu, changing the face", "Adsorption of H2S on the metals, nitrides and oxides that meet in selective deposition, changing the surface"], "definition": "The energy of the slab with one adsorbate, less those of the relaxed clean slab and the free adsorbate, so that a negative one means binding. It has no zero-point, thermal or spin–orbit term.", "method": "Plane-wave PAW DFT, with a dipole correction and Gaussian smearing of 0.2 eV, extrapolated to none. r²SCAN+rVV10 relaxed the slabs at a cutoff of 570 eV with a shifted 2×2 mesh, and their energies are single points with a shifted 4×4 mesh. rev-vdW-DF2, vdW-DF2 and RPBE each relaxed the lowest structure and its references again, with no search of its own (so a looser form may be lower in it) and with the slab scaled to its own lattice, at 510 eV (570 for vdW-DF2). The free adsorbate is in a box, at Γ with 0.01 eV of smearing. The DFT code's cutoffs are the middle of a smooth edge, and its single points have its search for lower electronic states. The slab's runs have no spin.", "slab": "The slab was cut from the bulk crystal, with 4 atomic layers. The lowest 2 are held at the bulk's places. Its cell has 64 Cu, and one adsorbate on one side, which is 1.14 per nm².", "search": "The learned potential PET-MAD with D3 and another learned potential proposed poses from 208 starts and 32 further moves. DFT took a few steps in 10 trials, and went on to relax 4. The search was for the whole molecule, and didn't look for its reactions, whose products may lie much lower. Starts were put in contact, so a barrier may lie between the gas and a structure here.", "known_errors": "Against 16 measured energies of NH₃ and small organic molecules on Cu, Ag, Au and Pt, r²SCAN+rVV10 failed our check. It missed them by 0.22 eV on average (31% of their mean), always binding too strongly, and changes between like cases by 0.22 eV (42%). The other methods' errors in the energies were 11% in rev-vdW-DF2, 34% in vdW-DF2 and 55% in RPBE (4 cases). Against the RPA on its own structures, on Cu, Ru, Mo and TiN, r²SCAN+rVV10 bound molecules more strongly by 0.42 eV on average (44%, in 38 cases), and atoms and radicals by 0.45 eV (12%, in 17). rev-vdW-DF2 did so by 21% and 13%. In 70 random cases, two searches that were at least as thorough as this one differed by over 0.05 eV in five (by up to 1.2 eV, or about 50%), and in a sixth only one of them found a minimum with the molecule whole. So a lower structure is missed in a few per cent or more. In 25 cases, 1.3 to 2 times the area moved the energy by 0.02 eV on average (1%), and 0.19 at most. On ten metallic faces two more held layers moved CO's and O's energies by 0.06 eV on average (2%), and by 0.13 at most.", "adsorption_energy_eV": {"r²SCAN+rVV10": -0.58, "rev-vdW-DF2": -0.46, "vdW-DF2": -0.26, "RPBE": -0.03}, "agreement": "The 4 functionals agree on the sign. They span 0.55 eV, or 95% of r²SCAN+rVV10's value.", "in_r²SCAN+rVV10": {"geometry": {"about": "A bond here is a distance within 0.4 Å of the sum of two covalent radii, or 0.3 Å with H.", "binding": "Its S is bonded to 1 Cu of the surface.", "bonds_to_the_surface": {"adsorbate S (which had bonds to 2 H) to surface Cu": {"ang": [2.36], "bond_index_ICOBI": [0.2]}}, "height_of_its_lowest_S_over_the_outermost_Cu_ang": 2.48, "its_most_changed_bonds_free_and_adsorbed_ang": {"S–H": [[1.341, 1.349], [1.341, 1.349]]}, "angles_free_and_adsorbed_deg": {"at its bonded S": [[91.9], [92.3]]}, "largest_move_in_the_slab_but_for_H_ang": {"Cu": 0.12}, "shortest_distance_to_its_periodic_images_ang": 8.13}, "parts_of_the_energy_eV": {"straining_the_slab": 0.05, "straining_the_adsorbate": 0.0, "joining_the_two_in_those_shapes": -0.63}, "rVV10's_term_within_the_whole_eV": -0.2, "bader_charges_e": {"net_on_the_adsorbate's_atoms": 0.1, "at_its_closest_bonds_before_and_after": {"adsorbate S (which had bonds to 2 H)": [0.06, 0.06], "surface Cu": [-0.03, 0.09]}}, "dipole_of_the_free_adsorbate_debye": 1.01, "work_function_clean_and_covered_eV": [4.93, 4.21], "d_band_centre_of_the_clean_site_from_the_fermi_level_eV": {"Cu": -2.6}, "vibrations": {"about": "Harmonic and unscaled. The slab is fixed but for atoms bonded to the adsorbate (unless 6.5 or more times as heavy as their partner), so some modes are partly the slab's. The zero-point change is with all of it fixed. The adsorbed list has only modes with over 12% of their kinetic energy on the adsorbate. Modes against the surface are rough, and those under 100 cm⁻¹ aren't listed.", "free_per_cm": [2717, 2702, 1202], "adsorbed_per_cm": [2627, 2615, 1169, 435, 406, 193, 111], "change_of_zero_point_energy_on_adsorption_eV": 0.06}, "structure": {"about": "In Å, from the slab's nearest atom, with z along the outward normal.", "cell_ang": [[10.07, 0.0, 0.0], [-5.035, 8.721, 0.0], [0.0, 0.0, 23.0]], "adsorbate": ["S -0.01 0.01 2.36", "H 1.23 -0.43 2.65", "H 0.32 1.29 2.64"], "nearest_atoms_of_the_slab": ["Cu 0.00 0.00 0.00", "Cu 1.26 2.20 -0.15", "Cu 2.54 -0.01 -0.15", "Cu 1.27 -2.20 -0.14", "Cu -1.27 2.20 -0.14", "Cu -2.55 0.00 -0.14", "Cu -1.27 -2.20 -0.14", "Cu -0.01 4.36 -0.12", "Cu 3.77 -2.18 -0.12", "Cu 3.77 2.18 -0.12"]}}, "as_the_other_functionals_relaxed_it": {"rev-vdW-DF2": {"lattice_longer_by_percent": 1.3, "bond_from_its_S_to_Cu_ang": 2.4}, "vdW-DF2": {"lattice_longer_by_percent": 5.4, "bond_from_its_S_to_Cu_ang": 2.75}, "RPBE": {"lattice_longer_by_percent": 3.2, "bond_from_its_S_to_Cu_ang": 2.57}}, "orbital_levels_from_the_vacuum_eV": {"about": "An empty level within 1.2 eV of the vacuum is left out.", "r²SCAN+rVV10": {"free_adsorbate": {"highest_filled": -6.54}}}, "runs_below": "They are those on the slab with its adsorbate, and any that ran out of memory. The references' had like inputs, and are left out with their warnings. The first steps were stopped after six on purpose, which the DFT code can call a failure.", "run_times": ["relaxations with a learned potential, and not DFT, 2 runs (67 atoms): 2 to 9 s each on one shared H100.", "anneals by molecular dynamics, and relaxations with a learned potential, and not DFT (67 atoms): 25 s on one shared H100.", "search for poses with the learned potential PET-MAD-S 1.6.0 and D3 (67 atoms): 452 s on 16 vCPUs (AMD EPYC).", "r²SCAN+rVV10 first steps from several poses in the DFT code, 3 runs (67 atoms): 206 to 475 s each on 8 vCPUs (AMD EPYC).", "r²SCAN+rVV10 relaxation, 3 runs (67 atoms): 43 to 199 s each on 8 vCPUs (AMD EPYC).", "r²SCAN+rVV10 forces at displaced structures, for vibrations, in the DFT code (67 atoms): 892 s on 8 vCPUs (AMD EPYC).", "r²SCAN+rVV10 single point, 2 runs (67 atoms): 230 to 477 s each on 8 vCPUs (AMD EPYC).", "rev-vdW-DF2 relaxation (67 atoms): 110 s on 8 vCPUs (AMD EPYC).", "rev-vdW-DF2 single point (67 atoms): 98 s on 8 vCPUs (AMD EPYC).", "vdW-DF2 relaxation (67 atoms): 101 s on 8 vCPUs (AMD EPYC).", "vdW-DF2 single point (67 atoms): 55 s on 16 vCPUs (AMD EPYC).", "RPBE relaxation (67 atoms): 63 s on 8 vCPUs (AMD EPYC).", "RPBE single point (67 atoms): 37 s on 16 vCPUs (AMD EPYC)."]}